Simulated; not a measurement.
{"material": "amorphous MgAl₂O₄", "defect": "holes trapped by the film itself, singly and as a closed-shell pair", "method": "These results are calculated by density functional theory, in the hybrid HSE06 unless a key names another functional. The film is modelled by 6 periodic cells, with no surface, which were chosen from 8 for a low energy and a wide gap. First the learned potential PET-MAD-S 1.6 quenched them from the melt at about 60 K/ps, with springs to keep hot anions from pairing. r²SCAN then aged each by keeping whichever of over 100 local disturbances lowered it, and r²SCAN+rVV10 relaxed it to zero stress. Plain r²SCAN then relaxed its atoms once more. Each site is one cell, with the deepest trap that was found in it at each charge. A pair can lie elsewhere than a single carrier, or switch several bonds, so U needn't be one trap's. Our plane-wave PAW DFT code relaxed each charge at fixed volume and spin, first in r²SCAN (500 eV) from distorted starts and from the neighbouring charges' structures, and then in HSE06 (450 eV) from the best of those, at the k-point (¼, ¼, ¼), with Γ too for the band edges. Spin–orbit coupling and zero-point motion are left out. Charged cells have Kumagai and Oba's correction, and vertical levels that of Gake et al., both in our own code, with the film's dielectric constants from perturbation theory in r²SCAN, at Γ in one to three of its cells.", "known_error": "In our tests, mostly on vacancies, H and main-group guests in oxides and nitrides, a site's thermodynamic level in HSE06 moved by 0.05 eV in VASP at the same structures (root mean square), by 0.2 in a cell four times as large, and by 0.2 with 60% more starts, which moved a mean of six sites by 0.1. Most hardly moved, and a few by 1 eV or more. Those starts moved HSE06's vertical levels by 0.4 eV, and formation energies in both HSE06 and r²SCAN by 0.2, apart from two sites in Si₃N₄. Where we compared them, HSE06's gaps of such cells lay from about 1.5 eV under measured ones (SiO₂ and AlN) to about 1 over (Nb₂O₅), so whether a level near an edge is in a real film's gap isn't settled.", "check_against_measurements": "In HSE06, eleven vertical levels in amorphous oxides were 0.9 eV from measured absorption, photoemission and detrapping energies (root mean square), which misses our bar of 0.6, though an absorption also has the attraction that these leave out. The error in a change was 1.2 eV, against 2.1 for predicting none. HSE06's thermodynamic levels in two silicate glasses failed against redox potentials in melts: under 80% of pairs were in order, and changes were worse than predicting none. A melt compensates each charge and these cells don't, and the errors follow the defect's charge, by about 1 eV for each unit.", "definitions": "A level is the Fermi level at which two relaxed charges are equal in energy, whatever barrier lies between them. A vertical level keeps the atoms of its first charge, and has no attraction between electron and hole. Each method's edges are its own highest filled and lowest empty levels of the same cell with nothing added. They can be tail states, and they and the film's own traps can lie on the miscoordinated atoms that a fast quench leaves. U is the level at which a charge gains an electron less that at which it loses one. A carrier counts as spread if under about half of it lies in a sphere of 15 atoms' volume. So small a cell can't hold a shallow, hydrogen-like state. A state with no unpaired electron is spin-restricted. Each method has its own state of each charge, which is the lowest that it found, except that one with a spread carrier has to be 0.7 eV lower to count. Charges that weren't tried can be lower, as the film itself can trap further carriers. A bond is any contact within 0.45 Å of the covalent radii's sum that no third atom bridges at over 80°. An atom's spin or share is that in its Voronoi cell.", "charges_tried": ["+2", "+1", "0"], "site": "5 of 6", "the_host_cells_atoms_by_number_of_bonds_in_r2scan": {"Al": {"4": 20, "5": 8, "6": 2}, "Mg": {"4": 2, "5": 10, "6": 3}, "O": {"2": 1, "3": 31, "4": 27, "5": 1}}, "structure_before_relaxing_made_from_the_r2scan_host": {"lattice_angstrom": [[10.273, 0.013, -0.194], [0.013, 10.474, -0.125], [-0.193, -0.126, 10.671]], "positions_angstrom": {"Al1": [0.0, 4.63, 5.77], "Al2": [-0.74, 8.29, 9.81], "Al3": [2.14, 2.19, 1.51], "Al4": [6.26, 0.18, 3.02], "Al5": [10.37, 5.87, 7.88], "Al6": [6.32, 7.61, 3.11], "Al7": [8.72, 0.2, 7.76], "Al8": [4.37, 4.16, 2.86], "Al9": [6.76, 8.3, 8.39], "Al10": [1.55, 3.83, 8.98], "Al11": [5.76, 2.62, 5.35], "Al12": [2.84, 1.79, 7.32], "Al13": [0.47, 4.34, 3.22], "Al14": [10.03, 9.59, 5.13], "Al15": [5.67, 7.75, 0.19], "Al16": [7.42, 4.69, 3.81], "Al17": [0.39, 2.0, 6.72], "Al18": [4.22, 7.07, 7.0], "Al19": [1.99, 5.23, 0.73], "Al20": [8.89, 7.08, 4.88], "Al21": [1.87, 9.85, 3.3], "Al22": [3.37, 7.09, 2.07], "Al23": [8.21, 9.26, 1.19], "Al24": [4.04, 2.25, 9.88], "Al25": [7.39, 5.6, 9.56], "Al26": [3.21, 9.49, 5.88], "Al27": [6.65, 3.67, 0.79], "Al28": [2.37, 7.4, 9.91], "Al29": [8.36, 1.2, 10.35], "Al30": [5.61, 0.79, 7.33], "Mg31": [6.28, 5.41, 6.61], "Mg32": [3.41, 10.07, 0.82], "Mg33": [1.05, 0.64, 9.88], "Mg34": [7.96, 3.09, 7.39], "Mg35": [3.9, 9.6, 8.66], "Mg36": [5.98, 0.21, 10.63], "Mg37": [9.9, 3.89, 0.16], "Mg38": [1.71, 7.2, 4.77], "Mg39": [6.58, 9.02, 5.76], "Mg40": [1.33, 8.95, 7.93], "Mg41": [2.93, 4.34, 5.94], "Mg42": [3.59, 1.8, 4.21], "Mg43": [4.37, 4.91, 9.1], "Mg44": [9.98, 1.05, 2.37], "Mg45": [0.39, 7.25, 2.09], "O46": [5.7, 1.5, 4.0], "O47": [10.15, 7.26, 3.76], "O48": [1.33, 4.84, 7.26], "O49": [9.46, 6.09, 6.3], "O50": [1.82, 7.02, 0.8], "O51": [4.99, 0.96, 9.04], "O52": [2.54, 5.44, 9.72], "O53": [7.84, 9.97, 10.31], "O54": [6.24, 9.16, 3.88], "O55": [4.87, 9.74, 6.64], "O56": [8.09, 7.31, 9.12], "O57": [8.47, 1.66, 8.68], "O58": [9.7, 8.46, 0.71], "O59": [0.56, 7.33, 8.94], "O60": [0.38, 5.21, 1.72], "O61": [7.21, 9.8, 7.57], "O62": [4.3, 3.75, 4.61], "O63": [-0.16, 4.63, 9.3], "O64": [9.19, 4.47, 3.9], "O65": [2.23, 8.13, 3.03], "O66": [3.18, 5.26, 2.06], "O67": [3.04, 1.4, 0.02], "O68": [9.75, 0.51, 6.35], "O69": [9.53, 3.25, 6.27], "O70": [-0.35, 9.75, 8.82], "O71": [7.2, 2.04, 0.5], "O72": [3.58, 2.65, 2.39], "O73": [1.2, 8.77, 5.97], "O74": [5.58, 8.85, 9.58], "O75": [4.86, 6.79, 2.92], "O76": [3.26, 3.12, 8.54], "O77": [2.59, 0.02, 7.49], "O78": [5.27, 10.39, 1.46], "O79": [1.7, 3.54, 0.2], "O80": [7.38, 6.5, 4.08], "O81": [0.81, 2.7, 2.74], "O82": [6.86, 1.73, 6.55], "O83": [6.26, 4.2, 2.49], "O84": [1.39, 5.01, 4.65], "O85": [1.92, 0.38, 2.01], "O86": [6.06, 7.38, 7.02], "O87": [0.24, 10.21, 3.8], "O88": [3.47, 7.71, 5.59], "O89": [10.11, 1.62, 0.37], "O90": [4.01, 7.94, 0.6], "O91": [4.95, 3.56, 10.54], "O92": [1.08, 2.06, 8.36], "O93": [7.18, 4.68, 8.12], "O94": [6.96, 7.98, 1.43], "O95": [2.16, 9.3, 9.86], "O96": [4.42, 1.91, 6.47], "O97": [6.82, 4.07, 5.32], "O98": [4.34, 5.33, 7.08], "O99": [3.04, -0.04, 4.55], "O100": [5.75, 6.18, 9.93], "O101": [3.27, 7.72, 8.31], "O102": [1.92, 2.39, 5.91], "O103": [8.03, 0.1, 2.45], "O104": [8.56, 8.67, 5.49], "O105": [8.01, 4.65, 0.22]}}, "gap_in_hse06_ev": 5.15, "gap_in_r2scan_ev": 4.05, "levels": [{"charges": "+2/+1", "above_valence_edge_in_hse06_ev": 1.32, "below_conduction_edge_in_hse06_ev": 3.82, "above_valence_edge_in_r2scan_ev": 0.11}, {"charges": "+1/0", "above_valence_edge_in_hse06_ev": 0.73, "below_conduction_edge_in_hse06_ev": 4.42, "above_valence_edge_in_r2scan_ev": 0.02}, {"charges": "+2/0", "above_valence_edge_in_hse06_ev": 1.02, "below_conduction_edge_in_hse06_ev": 4.12, "above_valence_edge_in_r2scan_ev": 0.07}], "vertical_levels": [{"from_charge": "+1", "to_charge": "0", "above_valence_edge_in_hse06_ev": 2.85, "below_conduction_edge_in_hse06_ev": 2.29}], "u_by_charge_in_hse06_ev": {"+1": -0.59}, "states_in_hse06": [{"charge": "+2", "unpaired_electrons": 0, "carriers": "bound", "lowest_of_the_charges_tried_at_fermi_levels": "below 1.02 eV", "correction_included_in_hse06_ev": 0.65, "new_bonds_between_anions": ["O62–O72 at 1.49 Å"], "trapped_pairs": [{"what": "two holes, in a new bond", "mainly_on": [{"atom": "O62", "bonds": "O at 1.49, Al at 1.84, Mg at 2.06 Å"}, {"atom": "O72", "bonds": "O at 1.49, Al at 1.84, Mg at 1.95 Å"}]}], "other_minima": [{"uncorrected_energy_over_this_in_hse06_ev": 0.19, "unpaired_electrons": 0}], "unpaired_electrons_tried_in_either_method": [0], "starts": {"HSE06": 2, "r²SCAN": 13}, "largest_force_ev_per_angstrom": 0.031, "relaxed_positions_of_atoms_that_moved_over_0.15_angstrom": {"Al3": [1.67, 2.02, 1.29], "Al4": [6.4, 0.07, 3.09], "Al8": [4.63, 4.78, 2.8], "Al11": [6.0, 2.39, 5.5], "Al25": [7.26, 5.69, 9.5], "Al27": [6.93, 3.74, 0.89], "Al28": [2.23, 7.35, 9.75], "Al29": [8.71, 1.19, 10.49], "Al30": [5.73, 0.71, 7.47], "Mg33": [1.18, 0.53, 9.67], "Mg34": [8.12, 3.14, 7.6], "Mg37": [9.71, 4.17, 0.21], "Mg42": [4.01, 1.26, 3.41], "Mg44": [9.68, 1.23, 2.55], "O46": [5.9, 1.39, 4.1], "O53": [7.82, 10.15, 10.49], "O57": [8.58, 1.68, 8.84], "O62": [4.23, 3.92, 4.38], "O66": [3.27, 5.34, 1.83], "O71": [8.26, 2.54, 0.91], "O72": [3.79, 3.18, 3.17], "O75": [4.87, 6.59, 3.0], "O78": [5.28, 10.74, 1.6], "O79": [1.53, 3.55, 0.2], "O82": [7.08, 1.6, 6.73], "O83": [6.41, 4.32, 2.51], "O85": [2.4, 0.6, 2.28], "O89": [10.53, 1.1, 0.44], "O90": [4.17, 8.17, 0.88], "O91": [5.25, 3.26, 10.69], "O96": [4.64, 1.95, 6.62], "O99": [3.18, -0.05, 4.61], "O100": [5.59, 6.18, 9.87], "O103": [8.09, -0.03, 2.57], "O105": [7.95, 5.02, 0.26]}}, {"charge": "+1", "unpaired_electrons": 1, "carriers": "bound", "correction_included_in_hse06_ev": 0.22, "atoms_with_most_spin": [{"atom": "O72", "spin": 0.49, "bonds": "Al at 1.84, Al at 1.92, Mg at 2.05 Å"}, {"atom": "O62", "spin": 0.49, "bonds": "Al at 1.79, Mg at 2.02, Mg at 2.11 Å"}], "other_minima": [{"uncorrected_energy_over_this_in_hse06_ev": 0.23, "unpaired_electrons": 1}, {"uncorrected_energy_over_this_in_hse06_ev": 0.42, "unpaired_electrons": 1}], "unpaired_electrons_tried_in_either_method": [1], "starts": {"HSE06": 6, "r²SCAN": 11}, "largest_force_ev_per_angstrom": 0.016, "relaxed_positions_of_atoms_that_moved_over_0.15_angstrom": {"Al8": [4.47, 4.55, 2.79], "Al11": [6.06, 2.39, 5.43], "Al12": [3.0, 1.8, 7.29], "Al30": [5.73, 0.7, 7.4], "Mg34": [8.11, 3.09, 7.54], "Mg42": [3.75, 1.8, 4.24], "O54": [6.13, 9.03, 3.86], "O62": [4.1, 3.87, 4.41], "O72": [3.7, 2.82, 2.46], "O75": [4.85, 6.51, 2.89], "O82": [7.06, 1.61, 6.65], "O96": [4.6, 1.92, 6.45]}}, {"charge": "0", "unpaired_electrons": 0, "lowest_of_the_charges_tried_at_fermi_levels": "above 1.02 eV", "unpaired_electrons_tried_in_either_method": [0], "starts": {"HSE06": 2, "r²SCAN": 6}, "largest_force_ev_per_angstrom": 0.02}]}